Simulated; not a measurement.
{"formula": "CrRuSb6", "space_group": "C2/m", "property": "Mössbauer parameters", "of": {"nucleus": "99Ru"}, "method": {"name": "r²SCAN+rVV10", "program": "dft", "known_error": "In our tests its isomer shifts missed 11 measured ones by 0.06 mm/s on average, of a range of 1.9."}, "notes": ["The parameters are for atoms at rest. Velocities are for the γ ray of 89.4 keV. The coupling is eQVzz, for the excited level's tabulated quadrupole moment Q of +231 mb (Stone, IAEA, INDC(NDS)-0833, 2021).", "The hyperfine field rests on the calculated magnetic order, leaves out its orbital and dipolar parts, which can be as large, and isn't given as a value. In our tests on two oxides, with parallel spins, it was 0.9 and 2.9 times the measured one.", "The isomer shift is against Ru metal, from the density at the nucleus by a straight line that is fitted to the measured shifts of 11 sites. Four of those are complex ions, which we calculated in salts of our own choice. We haven't compared this nucleus's calculated couplings with measured ones.", "Spin–orbit coupling is left out, which can move the gradients at and beside Sb. In our tests it moved some heavy elements' by next to nothing, and Bi's in Bi₂Se₃ by over half.", "The gradients are those of the magnetic state, whose order, uneven filling of the orbitals or slight distortion can give a site a gradient or an asymmetry that the structure's symmetry forbids.", "The remaining notes are on the crystal's structure and ground state.", "r²SCAN puts the magnetic metals Cr, Fe and Co too low in energy beside many of their compounds, so one that has been made can seem unstable, most of all where that element is among its competing phases.", "r²SCAN+rVV10 can give a metal moments that are too large, or that the real one lacks, and can choose the wrong order."], "structure": {"cell": {"a": 13.214, "b": 9.335, "c": 9.416, "beta": 134.37}, "sites": [["Cr", "4e", 0.25, 0.25, 0], ["Ru", "4f", 0.25, 0.25, 0.5], ["Sb", "4i", 0.1525, 0, 0.4868], ["Sb", "4i", 0.1519, 0, 0.7978], ["Sb", "8j", 0.0084, 0.3435, 0.1619], ["Sb", "8j", 0.1548, 0.3453, 0.6489]], "relaxed_in": "r²SCAN+rVV10", "starting_structure": "a calculated one from the Alexandria database"}, "values": {"sites": {"Ru": {"isomer_shift_mm_per_s": -0.47, "quadrupole_coupling_mm_per_s": 0.19, "Vzz_1e21_V_per_m2": 2.48, "asymmetry": 0.21, "Vzz_axis": "at 59° to its shortest bond (to Sb)", "contact_hyperfine_field_T": null}}}, "ground_state": {"method": "r²SCAN+rVV10", "program": "dft", "energy_above_hull_meV_per_atom": 55, "magnetic_order": "ferromagnetic"}, "notes_on_the_results": {"notes": ["At Ru the calculation gives a contact hyperfine field of −3.4 T, counted as positive along the crystal's net spin moment.", "By Löwdin's projections, Ru's d orbitals hold 7.64 electrons, and dxy + dx²−y² − (dxz + dyz)/2 − dz² is −0.08, with z along the axis of Vzz. These counts move charge from anions to cations, so they compare only between sites with like neighbours, and to about 0.03 electron. A positive imbalance makes Vzz more positive, but uneven p orbitals, which aren't counted, often outweigh it."]}, "run_times": {"this_property": ["r²SCAN+rVV10 single point with electric field gradients, 2 runs (16 atoms, spin-polarised): 53 s (6×6×6 k-mesh) and 3.0 min (500 k-points) on 16 vCPUs.", "r²SCAN+rVV10 single point (16 atoms, 256 k-points, spin-polarised): 2.8 min on 16 vCPUs (Intel Xeon).", "Together these used 1.8 vCPU-hours."]}}